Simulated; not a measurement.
{"formula": "SrRu2Zn2C", "space_group": "P4/mmm", "property": "orbital make-up of the electronic states", "method": {"name": "r²SCAN, with Löwdin's projections of the states", "program": "our DFT code", "known_error": "In our tests on 61 crystals, our DFT code and VASP agreed within 0.05 eV on a centre and 1 point on a share nine times in ten, but another choice of orbitals often changes a share by 10 to 60% of itself, and typically moves a centre by 0.1 eV, or by 0.3 for an early metal's d and 0.7 for a metal's p."}, "notes": ["Our DFT code projects the states on free atoms' orbitals, made orthogonal by Löwdin's method, and our own script averages over energy, so counts and shares are approximate.", "A shell's centre is the mean energy of the middle 80% of its filled states, over all its element's atoms, and its marks are the means around their 10% and 90% points. Its count includes its share of the bonds, so a formally empty shell has one too.", "In our tests against measurement (in arXiv:1505.05245 and arXiv:2007.11150), r²SCAN put the d states of Zn and Cd 1.6 to 3.2 eV too high.", "Energies are from the Fermi level, and states are counted down to −12 eV, or −17 for Zn 3d and C 2p. A shell may have gaps between its marks, so its centre is a mean and needn't be a level. Weight in a distant band can pull a mark far out, and the centre too.", "Densities of states are of both spins, and are converged to about 5%, except beside narrow peaks and in dips. Those at the Fermi level are averaged over about 0.1 eV, so beside a steep edge they take in its tail.", "The rest of the states lies in shells that aren't named, such as most elements' outer s, or in no orbital, as between the atoms. Most metals' empty p shells aren't projected on, so their neighbours' counts and shares take in part of that weight.", "The empty d shell of Sr is projected on for the shares, and not for the counts.", "The d shell of Sr is wide enough to take in part of the neighbours' states, so its weight at the Fermi level can be too high."], "values": {"filled_shells": {"Ru 4d": {"electrons_per_atom": 7.5, "centre_eV": -2.33, "lower_mark_eV": -5.5, "upper_mark_eV": -0.5}, "Zn 3d": {"electrons_per_atom": 10.0, "centre_eV": -7.18, "lower_mark_eV": -7.4, "upper_mark_eV": -6.8}, "C 2p": {"electrons_per_atom": 3.2, "centre_eV": -4.28, "lower_mark_eV": -6.3, "upper_mark_eV": -1.9}}, "states_at_the_fermi_level_per_eV_per_atom": 0.4, "mean_states_per_eV_per_atom_in_ranges_from_the_fermi_level": {"−1.5 to 0 eV": 0.73, "−0.3 to 0 eV": 0.53, "0 to 0.3 eV": 0.31, "0 to 1.5 eV": 0.28}, "shares_at_the_fermi_level_percent": {"Ru 4d": 69, "Sr 4d": 9, "C 2p": 5, "Zn 3d": 1, "the rest": 16}, "states_at_the_fermi_level_per_eV_per_atom_of_its_element": {"Sr 4d": 0.22, "Ru 4d": 0.84, "Zn 3d": 0.012, "C 2p": 0.12}}, "structure": {"cell": {"a": 4.095, "c": 5.719}, "sites": [["Sr", "1a", 0, 0, 0], ["Ru", "2e", 0, 0.5, 0.5], ["Zn", "2h", 0.5, 0.5, 0.2269], ["C", "1b", 0, 0, 0.5]], "relaxed_in": "r²SCAN", "starting_structure": "a calculated one from the Alexandria database"}, "ground_state": {"method": "r²SCAN", "program": "our DFT code", "energy_above_hull_meV_per_atom": 0, "magnetic_order": "none"}, "notes_on_the_results": {"notes": ["Within 1.5 eV of the Fermi level the density of states, per eV and atom and averaged over about 0.1 eV, is highest (0.91) at −0.50 eV. It stays above half of that from −2.78 to −0.08 eV, which reaches beyond those 1.5 eV. Within 1.5 eV of the Fermi level it is lowest (0.15) at +1.20 eV."]}, "run_times": {"this_property": ["Our DFT code, r²SCAN single point with density of states, 2 runs (6 atoms, 486 k-points, 3,072-point k-mesh for the density of states): 27 to 33 s each on 4 vCPUs (AMD EPYC).", "Of these, the runs added for the analysis of the shells (methods run: r²SCAN) used 1.8 vCPU-minutes.", "Of these, the runs added for the analysis of the Fermi level (methods run: r²SCAN) used 2.2 vCPU-minutes.", "A calculation may also rest on runs that weren't added for it."]}}